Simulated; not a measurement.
{"material": "amorphous SiO₂/largely crystalline HfO₂ with an oxide layer of 75% Pa and 25% In", "family": "dipole layers between amorphous silica and largely crystalline hafnia", "design": {"dopant": "In", "codopant": "Pa", "share": 75}, "added_cations_1e14_per_cm2": {"In": 1.81, "Pa": 5.44}, "method": "Learned potentials made this structure. NEP89 quenched the two films, and PET-MAD relaxed them, and then, with every mass set to 25 u, melted the middle of the stack at 5000 K, held it at 3200 K for 4.5 ps, cooled it to 1400 K in 9 ps and then to 100 K, and relaxed it. r²SCAN at 500 eV (PAW, Γ point, dipole correction) then relaxed it for up to 12 steps, towards 0.12 eV/Å. Atoms tagged 0 stayed where the potentials put them, and those tagged 2 moved as one body. The undoped stacks' and crystalline oxides' values were calculated beforehand in the DFT code, with the same PAW files. A threshold shift is the vacuum step of a blank, which is the same stack with a layer of HfO₂, less this stack's.", "check_against_measurements": "This method missed its check: for six elements, differences between mean shifts were 0.32 V off, where 0.25 was allowed and predicting no change gives 0.44. That supports a large change's direction, and not its size. The other quantities are unchecked. No measured shift was compared for In. No measured shift was compared for Pa.", "limits": "There is no silicon channel, gate metal or fixed charge, and the layer was put at the interface by hand. The potentials have no explicit long-range electrostatics. PET-MAD's energies favour large dipoles more than r²SCAN's do, so it probably exaggerates differences between layers. The slab's free faces can set its gap. The melt's height is fixed by an assumed volume for each oxide, which the added thickness mostly repeats.", "note": "This is one small glass. Its step scatters from glass to glass by 0.6 to 1.2 V, depending on the layer, so only the mean of many is a prediction. A state's shares are as the DFT code divides it among the atoms, and another division would give other shares.", "zero_of_the_shifts": "The blank only adds HfO₂ to HfO₂, which should shift nothing, yet its vacuum step lies 0.26 ± 0.05 V from that of the stack with no layer, for an unknown cause. So the zero of these shifts is unsure by about that much, and those from the blank were mostly more negative than the measured ones. This layer's mean shift is negative from the blank and positive from the stack with no layer, so the calculation doesn't show which way it moves a threshold.", "threshold_shift_of_all_cells_V": {"mean": -0.176, "standard_error": 0.06, "cells": 127, "mean_from_the_stack_with_no_layer": 0.085}, "r2SCAN": {"vacuum_step_hafnia_less_silica_eV": -1.324, "slab_gap_eV": 3.061, "highest_filled_state_shares": {"Si": 0.0, "O": 0.95, "Hf": 0.04, "Pa": 0.01, "In": 0.0}, "lowest_empty_state_shares": {"Si": 0.0, "O": 0.14, "Hf": 0.03, "Pa": 0.83, "In": 0.0}, "threshold_shift_V": 0.363, "largest_force_left_eV_per_angstrom": 0.072, "dopants": {"In": {"effective_coordination_number": 3.2, "oxygen_bond_angstrom": 2.014, "share_of_its_oxygens_on_Si": 1.0, "share_of_its_oxygens_on_Hf": 0.14}, "Pa": {"effective_coordination_number": 5.71, "oxygen_bond_angstrom": 2.185, "share_of_its_oxygens_on_Si": 0.26, "share_of_its_oxygens_on_Hf": 0.74}}, "Si_O_Si_bridges": 40, "oxygens_on_one_Si": 16, "O_O_bonds": 0}, "structure_from_the_learned_potentials": {"cell_angstrom": [10.5, 10.5, 30.0], "elements": "Si O Si O O Si Si O Si O O O O Si O Si O O O O Si O Si O O Si Si Si O O O O Si O O Si O O O Si O O O Si O Si O O O O O O O Si Si O O O O O O O Si Si Si O Si O O Si O O Hf Hf Hf Hf Hf O O O Hf Hf O Hf Hf O O O O O O Hf O O O O O O Hf Hf O Hf O O O O O O Hf O O O Hf O Hf O Hf Hf O O O O O Hf O Hf O O O O O Hf Hf O Hf Hf O O O O O O O O Pa In Pa O O O O O O In Pa O O O O O O Pa Pa Pa O O O O O O", "tags": "11110010100100000000010111100001010100101010001010110011000111111111001122212222211122112112121211111212111212122212112122121212122112212111212211111111111111111111111111", "positions_angstrom": [[7.548, 4.934, 9.252], [6.574, 3.912, 13.324], [2.544, 2.831, 13.26], [0.045, 8.809, 10.241], [0.617, 8.298, 5.979], [5.634, 7.336, 8.659], [6.191, 4.694, 11.974], [6.863, 6.361, 9.109], [10.481, 7.744, 11.41], [8.092, 10.269, 8.055], [0.619, 5.64, 6.114], [4.965, 7.96, 9.938], [3.835, 1.949, 5.488], [0.667, 4.243, 6.945], [4.625, 6.351, 7.833], [8.202, 0.136, 6.46], [4.425, 3.103, 7.73], [7.179, 9.641, 5.649], [0.771, 4.534, 8.543], [8.822, 2.155, 8.689], [4.677, 1.736, 8.568], [7.044, 4.169, 10.655], [8.435, 2.931, 7.322], [2.964, 7.024, 17.083], [1.247, 2.642, 14.213], [3.231, 5.25, 11.565], [3.303, 0.719, 11.107], [1.352, 7.004, 6.575], [7.817, 1.752, 6.338], [5.42, 7.312, 5.487], [9.778, 3.491, 6.622], [0.477, 6.284, 10.751], [3.579, 0.453, 6.131], [0.74, 6.603, 14.675], [2.006, 3.444, 6.512], [3.3, 8.335, 16.118], [9.753, 10.49, 5.98], [1.272, 7.04, 8.208], [2.25, 9.359, 16.859], [5.799, 8.831, 6.053], [4.341, 10.291, 11.919], [2.869, 7.014, 6.026], [3.328, 6.657, 12.318], [7.788, 0.97, 9.103], [6.238, 1.427, 8.892], [0.658, 9.84, 6.476], [9.085, 5.153, 9.596], [2.009, 0.063, 5.922], [1.019, 8.165, 12.56], [0.725, 9.852, 8.085], [8.113, 0.712, 10.663], [9.635, 2.682, 11.93], [3.978, 0.544, 7.709], [3.627, 3.347, 6.334], [7.929, 6.873, 12.952], [0.165, 0.922, 10.213], [5.976, 8.555, 7.646], [4.214, 4.76, 5.735], [7.401, 4.099, 7.845], [8.783, 5.467, 13.328], [2.71, 5.447, 10.02], [3.936, 1.743, 10.013], [1.25, 8.053, 14.168], [1.302, 5.849, 9.336], [9.529, 1.178, 11.359], [4.676, 4.544, 11.496], [0.854, 10.078, 9.667], [6.602, 6.288, 12.178], [4.566, 9.791, 5.571], [4.319, 6.324, 6.231], [8.606, 2.348, 14.73], [2.364, 10.117, 10.28], [6.704, 4.363, 22.981], [9.291, 2.61, 24.08], [4.041, 9.612, 24.072], [2.349, 8.018, 18.868], [9.293, 9.61, 24.077], [8.144, 0.863, 24.505], [5.295, 6.111, 22.497], [2.573, 6.112, 22.692], [1.457, 4.363, 22.984], [5.069, 2.673, 20.339], [9.178, 7.885, 20.506], [10.284, 2.504, 20.384], [9.29, 6.109, 24.079], [5.335, 4.366, 24.456], [9.201, 4.325, 20.386], [9.14, 6.133, 18.676], [0.084, 7.865, 24.446], [3.817, 2.774, 18.593], [1.206, 2.529, 18.936], [1.457, 7.863, 22.976], [1.948, 4.289, 17.059], [8.143, 4.363, 24.508], [3.753, 9.564, 18.773], [0.084, 4.358, 24.453], [9.164, 4.726, 16.403], [3.95, 0.928, 20.352], [10.491, 9.616, 16.991], [7.966, 4.125, 14.859], [1.068, 0.845, 20.917], [6.706, 7.858, 22.977], [3.949, 4.547, 20.308], [2.57, 2.615, 22.696], [6.531, 6.108, 18.804], [7.673, 7.952, 16.999], [6.45, 7.835, 20.839], [0.046, 2.605, 22.498], [10.361, 6.128, 20.383], [7.825, 6.109, 22.686], [0.228, 7.664, 17.292], [5.291, 2.621, 22.496], [6.707, 0.863, 22.978], [2.57, 9.613, 22.684], [7.586, 0.856, 18.996], [5.333, 0.864, 24.445], [5.046, 9.625, 20.343], [10.274, 9.703, 20.431], [8.144, 7.856, 24.505], [6.498, 9.544, 18.966], [7.82, 2.614, 22.691], [2.894, 7.866, 24.503], [6.414, 0.868, 20.773], [4.041, 2.614, 24.082], [1.206, 7.899, 20.754], [1.455, 0.862, 22.978], [8.977, 2.482, 18.557], [2.894, 0.861, 24.503], [1.19, 4.312, 20.846], [0.043, 9.614, 22.492], [5.335, 7.863, 24.449], [5.291, 6.086, 20.431], [2.353, 4.173, 19.101], [2.893, 4.366, 24.513], [4.042, 6.113, 24.082], [7.754, 7.867, 19.021], [5.293, 9.608, 22.489], [6.623, 0.825, 16.989], [9.04, 0.864, 20.534], [3.92, 7.566, 20.117], [0.05, 6.108, 22.499], [1.071, 9.722, 18.881], [0.084, 0.858, 24.452], [7.817, 9.61, 22.695], [6.882, 9.345, 15.735], [9.489, 4.591, 11.467], [5.364, 2.004, 15.581], [6.026, 0.372, 14.485], [6.466, 2.649, 18.89], [2.282, 4.225, 12.407], [3.916, 2.788, 14.12], [1.397, 6.033, 18.966], [9.783, 0.273, 12.674], [4.117, 8.344, 11.682], [10.318, 1.091, 14.594], [7.492, 7.829, 14.127], [3.69, 1.152, 16.471], [0.671, 1.006, 16.603], [8.908, 10.272, 15.797], [2.832, 8.176, 14.557], [0.493, 9.298, 14.868], [2.682, 0.918, 18.281], [7.892, 4.32, 18.534], [0.654, 5.762, 16.655], [8.962, 7.543, 11.883], [4.858, 8.692, 16.113], [6.574, 3.801, 16.257], [2.467, 1.604, 12.173], [9.037, 9.724, 18.573], [6.445, 4.351, 20.87]]}, "structure_after_r2SCAN": {"cell_angstrom": [10.5, 10.5, 30.0], "elements": "Si O Si O O Si Si O Si O O O O Si O Si O O O O Si O Si O O Si Si Si O O O O Si O O Si O O O Si O O O Si O Si O O O O O O O Si Si O O O O O O O Si Si Si O Si O O Si O O Hf Hf Hf Hf Hf O O O Hf Hf O Hf Hf O O O O O O Hf O O O O O O Hf Hf O Hf O O O O O O Hf O O O Hf O Hf O Hf Hf O O O O O Hf O Hf O O O O O Hf Hf O Hf Hf O O O O O O O O Pa In Pa O O O O O O In Pa O O O O O O Pa Pa Pa O O O O O O", "tags": "11110010100100000000010111100001010100101010001010110011000111111111001122212222211122112112121211111212111212122212112122121212122112212111212211111111111111111111111111", "positions_angstrom": [[7.544, 4.933, 9.238], [6.488, 3.85, 13.271], [2.478, 2.758, 13.186], [-0.027, 8.807, 10.187], [0.617, 8.298, 5.979], [5.634, 7.336, 8.659], [6.146, 4.622, 11.905], [6.863, 6.361, 9.109], [10.417, 7.716, 11.324], [8.092, 10.269, 8.055], [0.619, 5.64, 6.114], [4.96, 7.951, 9.941], [3.835, 1.949, 5.488], [0.667, 4.243, 6.945], [4.625, 6.351, 7.833], [8.202, 0.136, 6.46], [4.425, 3.103, 7.73], [7.179, 9.641, 5.649], [0.771, 4.534, 8.543], [8.822, 2.155, 8.689], [4.677, 1.736, 8.568], [7.05, 4.124, 10.618], [8.435, 2.931, 7.322], [2.794, 6.914, 16.898], [1.172, 2.561, 14.127], [3.214, 5.175, 11.518], [3.305, 0.643, 11.074], [1.352, 7.004, 6.575], [7.817, 1.752, 6.338], [5.42, 7.312, 5.487], [9.778, 3.491, 6.622], [0.474, 6.27, 10.714], [3.579, 0.453, 6.131], [0.63, 6.592, 14.616], [2.006, 3.444, 6.512], [3.202, 8.246, 15.992], [9.753, 10.49, 5.98], [1.272, 7.04, 8.208], [2.143, 9.267, 16.721], [5.799, 8.831, 6.053], [4.34, 10.212, 11.88], [2.869, 7.014, 6.026], [3.328, 6.555, 12.319], [7.788, 0.97, 9.103], [6.238, 1.427, 8.892], [0.658, 9.84, 6.476], [9.08, 5.152, 9.576], [2.009, 0.063, 5.922], [0.955, 8.133, 12.474], [0.725, 9.852, 8.085], [8.118, 0.69, 10.653], [9.648, 2.637, 11.916], [3.978, 0.544, 7.709], [3.627, 3.347, 6.334], [7.866, 6.815, 12.834], [0.184, 0.925, 10.178], [5.976, 8.555, 7.646], [4.214, 4.76, 5.735], [7.401, 4.099, 7.845], [8.726, 5.423, 13.24], [2.717, 5.443, 9.984], [3.925, 1.702, 10.009], [1.152, 8.022, 14.075], [1.309, 5.846, 9.317], [9.544, 1.144, 11.317], [4.642, 4.443, 11.407], [0.842, 10.056, 9.657], [6.524, 6.222, 12.108], [4.566, 9.791, 5.571], [4.319, 6.324, 6.231], [8.562, 2.329, 14.618], [2.349, 10.044, 10.269], [6.43, 4.245, 22.806], [9.017, 2.492, 23.904], [3.767, 9.494, 23.897], [2.114, 7.918, 18.678], [9.019, 9.491, 23.902], [7.87, 0.745, 24.33], [5.02, 5.992, 22.321], [2.299, 5.994, 22.517], [1.183, 4.245, 22.808], [4.845, 2.554, 20.16], [8.938, 7.784, 20.34], [10.054, 2.386, 20.218], [9.016, 5.99, 23.904], [5.061, 4.247, 24.28], [8.971, 4.219, 20.19], [8.944, 6.032, 18.507], [-0.19, 7.747, 24.27], [3.582, 2.665, 18.446], [1.006, 2.398, 18.8], [1.183, 7.745, 22.8], [1.731, 4.214, 16.946], [7.869, 4.245, 24.332], [3.534, 9.424, 18.65], [-0.19, 4.24, 24.278], [9.073, 4.668, 16.294], [3.726, 0.815, 20.136], [10.304, 9.51, 16.866], [7.895, 4.09, 14.759], [0.828, 0.735, 20.752], [6.432, 7.74, 22.802], [3.732, 4.426, 20.173], [2.296, 2.497, 22.52], [6.334, 6.009, 18.636], [7.635, 7.907, 16.822], [6.202, 7.729, 20.664], [-0.228, 2.487, 22.322], [10.136, 6.031, 20.208], [7.551, 5.99, 22.51], [0.195, 7.619, 17.328], [5.017, 2.503, 22.321], [6.433, 0.744, 22.802], [2.296, 9.495, 22.509], [7.376, 0.75, 18.851], [5.059, 0.746, 24.269], [4.844, 9.488, 20.166], [10.058, 9.602, 20.26], [7.87, 7.737, 24.33], [6.307, 9.427, 18.787], [7.546, 2.496, 22.516], [2.62, 7.748, 24.327], [6.171, 0.747, 20.598], [3.767, 2.496, 23.907], [0.958, 7.801, 20.558], [1.181, 0.744, 22.803], [8.754, 2.371, 18.43], [2.62, 0.743, 24.328], [0.937, 4.193, 20.682], [-0.231, 9.496, 22.316], [5.06, 7.745, 24.273], [5.057, 5.978, 20.259], [2.139, 4.047, 18.978], [2.619, 4.248, 24.337], [3.768, 5.995, 23.906], [7.553, 7.745, 18.847], [5.019, 9.49, 22.314], [6.51, 0.715, 16.824], [8.802, 0.748, 20.399], [3.681, 7.392, 19.924], [-0.224, 5.99, 22.323], [0.898, 9.69, 18.726], [-0.19, 0.74, 24.276], [7.543, 9.492, 22.52], [6.782, 9.275, 15.574], [9.519, 4.539, 11.417], [5.261, 1.944, 15.509], [5.921, 0.311, 14.395], [6.241, 2.524, 18.706], [2.233, 4.141, 12.317], [3.835, 2.75, 14.075], [1.214, 5.896, 18.826], [9.806, 0.199, 12.601], [4.071, 8.263, 11.676], [10.232, 1.039, 14.508], [7.435, 7.795, 13.997], [3.656, 1.031, 16.388], [0.585, 0.861, 16.507], [8.797, 10.273, 15.651], [2.74, 8.175, 14.416], [0.352, 9.24, 14.774], [2.477, 0.797, 18.144], [7.663, 4.207, 18.401], [0.489, 5.717, 16.566], [8.894, 7.487, 11.771], [4.774, 8.553, 15.994], [6.524, 3.74, 16.181], [2.441, 1.507, 12.137], [8.855, 9.642, 18.428], [6.234, 4.231, 20.655]]}, "run_times": ["melt and quench of 2 cells with the learned potential PET-MAD, 64 runs (170 atoms): 4,447 to 6,312 s each on 4 vCPUs (AMD EPYC).", "r²SCAN relaxation, 128 runs (170 atoms): 335 to 3,341 s each on 16 vCPUs (AMD EPYC, Intel Xeon).", "HSE06 single point, 4 runs (170 atoms): 583 to 734 s each on 16 vCPUs (AMD EPYC)."]}